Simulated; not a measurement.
{"formula": "MgTi4GaN2", "space_group": "P-6m2", "property": "relaxed structure and formation energy", "method": {"name": "r²SCAN", "program": "dft", "known_error": "On compounds other than oxides and halides in our tests, it missed measured formation enthalpies by 0.06 eV per atom and volumes by 1.6% on average. Its competing phases and elements may have used any of our builds. Put on one zero, their energies agreed within 0.13 meV per atom in nine of ten, but about one magnetic run in fifty ended in another state."}, "notes": ["A learned potential took the relaxation's first steps, and DFT finished it. No distortion of lower symmetry was looked for, except any that an order of spins or orbitals brings, so the crystal may be unstable against one.", "The hull is built from a list of measured and predicted phases of these elements, in the same method. Most of those were relaxed by a learned potential and then loosely by DFT, which in a few left the potential's cell as it was.", "In our tests the cohesive energies of 22 transition metals missed by 0.4 eV per atom on average, and a compound carries its elements' errors in proportion.", "The states at the Fermi level are averaged over about 0.1 eV.", "A label such as Ti1 counts that element's sites, in the structure's order.", "Our list of phases has no other structure of this formula, so none was compared."], "values": {"formation_energy_eV_per_atom": -1.17, "energy_above_hull_meV_per_atom": 60, "cohesive_energy_eV_per_atom": 5.28, "band_gap_eV": 0.0, "states_at_fermi_level_per_eV_per_atom": 0.55, "unenhanced_sommerfeld_coefficient_mJ_per_K2_per_mol_of_atoms": 1.29, "density_g_per_cm3": 4.74, "volume_Å3_per_atom": 13.72, "magnetic_order": "none", "dimensions_of_bonding": 3, "is_polar": false, "nearest_neighbours_Å": {"Ti–N": 2.07, "Ti–Ga": 2.77, "Mg–Mg": 3.02}, "neighbours": {"Mg": "6 Mg at 3.02 Å and 6 Ti at 3.07 Å [anticuboctahedron]", "Ti1": "3 N at 2.09 Å, 3 Ga at 2.77 Å and 9 Ti (3 at 2.86 and 6 at 3.02 Å)", "Ti2": "3 N at 2.07 Å, 9 Ti (3 at 2.86 and 6 at 3.02 Å) and 3 Mg at 3.07 Å", "Ga": "6 Ti at 2.77 Å and 6 Ga at 3.02 Å [anticuboctahedron]", "N": "6 Ti (3 at 2.07 and 3 at 2.09 Å) [NTi₆ octahedron, angles 87 to 94°]"}, "lowest_mixture_of_other_formulas": [{"formula": "Ti3GaN", "space_group": "Cmcm", "share_of_atoms": 0.5, "formation_energy_eV_per_atom": -1.175, "structure_is_from": "OQMD"}, {"formula": "Ti6N5", "space_group": "C2/m", "share_of_atoms": 0.275, "formation_energy_eV_per_atom": -1.854, "structure_is_from": "Alexandria"}, {"formula": "Mg", "share_of_atoms": 0.125}, {"formula": "Ti2GaN", "space_group": "P6_3/mmc", "share_of_atoms": 0.1, "formation_energy_eV_per_atom": -1.325, "structure_is_from": "the Materials Project"}], "energy_above_that_mixture_meV_per_atom": 60}, "structure": {"cell": {"a": 3.02, "c": 13.889}, "sites": [["Mg", "1a", 0, 0, 0], ["Ti", "2g", 0, 0, 0.3448], ["Ti", "2h", "1/3", "2/3", 0.1819], ["Ga", "1d", "1/3", "2/3", 0.5], ["N", "2i", "2/3", "1/3", 0.262]], "relaxed_in": "r²SCAN", "before_relaxation": {"source": "a calculated one from the Open Quantum Materials Database", "space_group": "P-6m2", "cell": {"a": 3.03, "c": 13.847}, "sites": [["Mg", "1a", 0, 0, 0], ["Ti", "2g", 0, 0, 0.3441], ["Ti", "2h", "1/3", "2/3", 0.1801], ["Ga", "1d", "1/3", "2/3", 0.5], ["N", "2i", "2/3", "1/3", 0.2609]]}}, "notes_on_the_results": {"notes": ["Through its 3 N, each Ti shares edges with 3 Ti, and corners with 9 Ti (Ti–N–Ti 93 to 179°). That count leaves out Mg and Ga.", "The formation energy is relative to hcp Mg, ω-Ti (lower in r²SCAN than its usual form), α-Ga and N₂ molecules.", "No lower state came from starting with parallel or opposed spins. The first, coarse run had moments, which died in the relaxation."]}, "run_times": {"relaxation_and_ground_state": ["The learned potential PET-MAD, first guess at the structure, which DFT may not use (8 atoms): 12 s on 4 vCPUs (AMD EPYC).", "r²SCAN single point, 9 runs: from 8 s (8 atoms, 576 k-points, light settings) to 38 s (16 atoms, 288 k-points, spin-polarised, light settings) on 4 vCPUs (AMD EPYC), summing to 2.3 min.", "r²SCAN single point, 3 runs (16 atoms, spin-polarised, light settings): from 15 s to 19 s (both of those: 216 k-points) on 16 vCPUs (AMD EPYC), summing to 53 s.", "r²SCAN relaxation, 3 runs (8 atoms, 4 steps): from 7 s (1,024 k-points) to 12 s (432 k-points, spin-polarised) on 16 vCPUs (AMD EPYC), summing to 28 s.", "r²SCAN single point with band energies (8 atoms, 507 k-points, bands at 174 k-points): 20 s on 4 vCPUs (AMD EPYC).", "Together these used 33 vCPU-minutes."]}}